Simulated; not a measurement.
{"formula": "CaLa2Ni6", "space_group": "P6/mmm", "property": "orbital make-up of the electronic states", "method": {"name": "r²SCAN, with Löwdin's projections of the states", "program": "our DFT code", "known_error": "In our tests on 61 crystals, our DFT code and VASP agreed within 0.05 eV on a centre and 1 point on a share nine times in ten, but another choice of orbitals often changes a share by 10 to 60% of itself, and typically moves a centre by 0.1 eV, or by 0.3 for an early metal's d and 0.7 for a metal's p."}, "notes": ["Our DFT code projects the states on free atoms' orbitals, made orthogonal by Löwdin's method, and our own script averages over energy, so counts and shares are approximate.", "A shell's centre is the mean energy of the middle 80% of its filled states, over all its element's atoms, and its marks are the means around their 10% and 90% points. Its count includes its share of the bonds, so a formally empty shell has one too.", "Energies are from the Fermi level, and states are counted down to −12 eV, or −17 for La 5d. A shell may have gaps between its marks, so its centre is a mean and needn't be a level. Weight in a distant band can pull a mark far out, and the centre too.", "Densities of states are of both spins, and are converged to about 5%, except beside narrow peaks and in dips. Those at the Fermi level are averaged over about 0.1 eV, so beside a steep edge they take in its tail.", "The rest of the states lies in shells that aren't named, such as most elements' outer s, or in no orbital, as between the atoms. Most metals' empty p shells aren't projected on, so their neighbours' counts and shares take in part of that weight.", "The empty d shell of Ca is projected on for the shares, and not for the counts.", "The d shells of Ca and La are wide enough to take in part of the neighbours' states, so their weight in the filled states and at the Fermi level can be too high.", "The f shell of La is empty in the free atom, so its count is mixed in from other states, and its weight in the filled states and at the Fermi level depends much on the projection."], "caution": "The crystal's structure or ground state is in some doubt; see the notes after the results.", "values": {"filled_shells": {"La 5d": {"electrons_per_atom": 2.4, "centre_eV": -2.5, "lower_mark_eV": -4.3, "upper_mark_eV": -0.9}, "La 4f": {"electrons_per_atom": 0.2, "centre_eV": -1.74, "lower_mark_eV": -3.0, "upper_mark_eV": -0.6}, "Ni 3d": {"electrons_per_atom": 8.9, "centre_eV": -1.89, "lower_mark_eV": -3.0, "upper_mark_eV": -0.7}}, "states_at_the_fermi_level_per_eV_per_atom": 0.37, "mean_states_per_eV_per_atom_in_ranges_from_the_fermi_level": {"−1.5 to 0 eV": 1.58, "−0.3 to 0 eV": 0.53, "0 to 0.3 eV": 0.55, "0 to 1.5 eV": 0.72}, "shares_at_the_fermi_level_percent": {"Ni 3d": 54, "La 5d": 20, "Ca 3d": 4, "La 4f": 2, "the rest": 22}, "states_at_the_fermi_level_per_eV_per_atom_of_its_element": {"Ca 3d": 0.12, "La 5d": 0.32, "La 4f": 0.026, "Ni 3d": 0.29}}, "structure": {"cell": {"a": 6.914, "c": 4.056}, "sites": [["Ca", "1a", 0, 0, 0], ["La", "2c", "1/3", "2/3", 0], ["Ni", "6k", 0.3331, 0, 0.5]], "relaxed_in": "r²SCAN", "starting_structure": "a calculated one from the Alexandria database"}, "ground_state": {"method": "r²SCAN", "program": "our DFT code", "energy_above_hull_meV_per_atom": 45, "magnetic_order": "antiferromagnetic", "kind_of_order_is_decided_in_this_method": false}, "notes_on_the_results": {"notes": ["Within 1.5 eV of the Fermi level the density of states, per eV and atom and averaged over about 0.1 eV, is highest (2.69) at −1.00 eV. Within 1.5 eV of the Fermi level it is lowest (0.37) at the Fermi level.", "The remaining notes are on the crystal's structure and ground state.", "The magnetic order is undecided, since the lowest states are too close to rank with confidence. DFT often gives a metal weak moments that the real one lacks, so this one's may not be real."]}, "run_times": {"this_property": ["Our DFT code, r²SCAN single point with density of states, 2 runs (18 atoms, 180 k-points, 968-point k-mesh for the density of states, spin-polarised): 46 to 52 s each on 16 vCPUs (AMD EPYC).", "Of these, the runs added for the analysis of the shells (methods run: r²SCAN) used 12 vCPU-minutes.", "Of these, the runs added for the analysis of the Fermi level (methods run: r²SCAN) used 14 vCPU-minutes.", "A calculation may also rest on runs that weren't added for it."]}}